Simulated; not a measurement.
{"subject": "a clean grain boundary", "material": "MgO (rock salt)", "boundary": "Σ7 (321)[-111] symmetric tilt boundary", "method": "Plane-wave PAW DFT in our DFT code, at 0 K, without vibrations or spin–orbit coupling. The cell is a periodic bicrystal of 108 atoms, with two equivalent boundaries about 16 Å apart. r²SCAN relaxed its atoms (to 0.01 eV/Å, from a shaken start in place of the program's test for saddles) and its third vector, with the other two held at r²SCAN's bulk lattice. The boundary's energy is the bicrystal's excess over the perfect crystal, on the same k-points in the plane. The work of separation is the energy to part one boundary into two faces in the same repeat, so it has no plastic work and no larger reconstruction. The faces are as the cut leaves them, and may keep part of the boundary. r²SCAN relaxed the faces on a coarser mesh, and their energy is on the bicrystal's. The values in HSE06 and PBEsol are single points on r²SCAN's structures, scaled evenly to each method's own bulk volume. The bicrystal's mesh has 12 k-points (9 in HSE06), a Gaussian smearing of 0.01 eV is extrapolated to none, and the smooth cutoff's middle is 540 eV in r²SCAN, 510 eV in HSE06 and 510 eV in PBEsol. The search for lower electronic states was on for these energies.", "search": "Potentials only proposed the structures. 1,735 trials, many with annealing, varied the grains' slide and the boundary's number of atoms, in repeats of up to 2 coincidence cells, at the crystal's own composition. Most ran on the learned potential NEP89, and the learned potential PET-MAD ranked the best. The first two searches, which were independent, ended on the same energy. r²SCAN relaxed 6 candidates, and this is the lowest that ended soundly, or the simplest within 0.003 J/m² plus 0.7% of it. The cut is the weakest that the potential found among 47 flat and wavy ones.", "lab_check": "Too few measurements could be compared to pass or fail our energies of oxides' boundaries. The mean error of r²SCAN was 0.83 J/m² for 2 loosely measured polycrystals, MgO and Al₂O₃ (45% of their size). Two or three ordered boundaries stood for each.", "our_tests": "These are of samples from all our crystals. Of 62 boundaries searched again, about three times as long and from other seeds, 4 fell by 3 to 5% in energy and no other by over 1%. In 30, grains 1.7 times as thick changed the energy by 1.3% on average (at most 6.5%), and the excess volume by 0.03 Å (10% of its mean). Relaxing 13 again, with no symmetry and the program's own tolerances and test for saddles, left 12 within 0.5%, while one grain of the other transformed. On six, VASP's r²SCAN was within 3% of our DFT code's in the work of separation, and in the energy within 4%, or 0.003 J/m² for a twin of 0.02.", "doubts": ["Its work of separation is an upper bound, as a larger repeat or a further search may find a weaker cut."], "geometry": {"relation": "The upper grain is the lower one turned by 180° about the boundary's normal.", "disorientation_deg": 38.2, "lower_grain's_directions": {"x": "[-111]", "y": "[1-45]"}, "r²SCAN_lattice_constants_A": [4.204, 4.204, 4.204], "in_series": ["symmetric tilt about [-111], at 38.2° (the tilt angle, which is 0° on (110))", "symmetric tilt about [11-2], at 135.6° (the tilt angle, which is 0° on (1-10))"]}, "boundary_energy_J_m2": {"r²SCAN": 2.568, "HSE06": 2.525, "PBEsol": 2.4}, "work_of_separation_J_m2": {"r²SCAN": 2.17, "HSE06": 1.94, "PBEsol": 2.05}, "agreement": "The methods agree on the sign of the boundary's energy, and span 7% of r²SCAN's value. The methods agree on the sign of the work of separation, and span 11% of r²SCAN's value.", "r²SCAN_plain_faces": {"about": "r²SCAN relaxed the perfect crystal's slab, 14 Å thick or more and in its smallest repeat, at the flat cut on this plane that the potential found weakest. Where the grains' planes differ, it's the mean of their two slabs. Those faces may be polar, and then lie far above the reconstructed ones that a real crystal would have. The work to those faces is the work of that cleaving less the boundary's energy.", "work_of_cleaving_the_perfect_crystal_J_m2": 5.6, "work_of_separation_to_those_faces_J_m2": 3.03}, "r²SCAN_form": {"about": "A bond joins unlike atoms within 2.63 Å, so any between like atoms go uncounted. An atom is disturbed if its nearest shells, of twelve or more atoms, lie, as a root mean square, over a tenth of the shortest bond from their places in either grain. A hole's radius is the distance from its middle to the nearest nucleus. Counts are for one boundary.", "excess_volume_A3_per_A2": 0.53, "repeat_in_coincidence_cells": 1, "repeat's_area_A2": 33.1, "the_boundary's_plane_is": "a mirror", "disturbed_atoms_per_nm2": 54.4, "net_bonds_missing_per_nm2": 18.1, "bonds_cut_in_separation_per_nm2": 24.2, "shortest_distances_A": {"bicrystal": {"Mg–Mg": 2.59, "Mg–O": 1.96, "O–O": 2.55}, "bulk": {"Mg–Mg": 2.97, "Mg–O": 2.1, "O–O": 2.97}}, "roomiest_hole's_radius_A": {"bicrystal": 2.0, "bulk": 1.82}}, "r²SCAN_sites": {"about": "The 12 most disturbed of the boundary's unlike sites, and then the bulk's.", "columns": ["element", "height_over_the_boundary_A", "in_each_repeat", "bonds", "shortest_bond_A", "mean_bond_A", "voronoi_volume_A3", "bader_charge_e"], "rows": [["Mg", 0.0, 1, 5, 2.11, 2.17, 11.9, 1.75], ["Mg", 0.0, 1, 5, 1.98, 2.05, 10.3, 1.72], ["O", 0.0, 1, 5, 1.99, 2.05, 10.3, -1.72], ["O", 0.0, 1, 5, 2.07, 2.2, 12.1, -1.74], ["Mg", 1.29, 2, 5, 1.96, 2.07, 10.3, 1.72], ["O", 1.28, 2, 5, 1.96, 2.06, 10.2, -1.72], ["Mg", 1.5, 2, 6, 2.07, 2.15, 9.8, 1.74], ["O", 1.52, 2, 6, 2.08, 2.14, 9.8, -1.75], ["Mg", 2.28, 2, 5, 1.96, 2.06, 10.1, 1.74], ["O", 2.25, 2, 5, 1.98, 2.07, 10.3, -1.73], ["Mg", 2.78, 2, 6, 1.97, 2.09, 9.1, 1.74], ["Mg", 3.34, 2, 6, 2.07, 2.13, 9.6, 1.74], ["Mg", "bulk", null, 6, 2.1, 2.1, 9.3, 1.74], ["O", "bulk", null, 6, 2.1, 2.1, 9.3, -1.74]]}, "band_edges_eV": {"about": "The bicrystal's levels are of its sampled k-points alone, which can miss their extremes by tenths of an eV, and a level within about 0.05 eV of an edge can't be told from it. The grains' edges are the perfect crystal's, aligned by the potentials at the atoms in their middles, and where the grains differ, the edge nearer to midgap is taken, and their offset alone narrows the cell's gap. A level beyond its edge, or a gap wider than the crystal's, comes from that sampling or the thin grains, and means only that no level was found in the gap there.", "r²SCAN": {"gap": 3.76, "the_perfect_crystal's_gap": 5.69, "highest_filled_level_over_the_valence_edge": 0.59, "lowest_empty_level_over_the_conduction_edge": -1.3, "upper_grain's_edges_over_the_lower's": -0.04}, "HSE06": {"gap": 4.69, "the_perfect_crystal's_gap": 6.55, "highest_filled_level_over_the_valence_edge": 0.51, "lowest_empty_level_over_the_conduction_edge": -1.31, "upper_grain's_edges_over_the_lower's": -0.04}, "PBEsol": {"gap": 2.99, "the_perfect_crystal's_gap": 4.62, "highest_filled_level_over_the_valence_edge": 0.54, "lowest_empty_level_over_the_conduction_edge": -1.05, "upper_grain's_edges_over_the_lower's": -0.03}}, "r²SCAN_other_forms": [{"repeat_in_coincidence_cells": 1, "boundary_energy_J_m2": 2.675, "excess_volume_A3_per_A2": 0.78}, {"repeat_in_coincidence_cells": 2, "boundary_energy_J_m2": 2.699, "excess_volume_A3_per_A2": 0.72}], "r²SCAN_structure": {"about": "The relaxed bicrystal, in Cartesian Å. One boundary lies at z = 15.71, and the other at about -2.", "cell": [[4.854, 4.541, 0.0], [-2.427, 4.541, 0.0], [-2.426, 0.648, 31.388]], "atoms": ["O 2.40 8.59 0.58", "Mg 1.17 4.05 0.61", "Mg -1.18 5.66 1.10", "O 2.45 5.66 1.13", "O 2.43 2.78 1.66", "Mg -1.22 2.79 1.67", "Mg 3.64 4.35 2.26", "O 0.00 4.36 2.28", "O 0.00 1.47 2.78", "Mg 1.21 6.01 2.79", "O 2.43 7.62 3.37", "Mg 1.21 3.08 3.37", "O 2.43 4.71 3.93", "Mg -1.21 4.70 3.93", "Mg -1.21 1.78 4.48", "O 0.00 6.33 4.49", "Mg 1.21 7.95 5.06", "O 0.00 3.40 5.06", "O -2.43 5.03 5.61", "Mg 1.21 5.03 5.61", "O 2.43 6.65 6.18", "Mg 1.21 2.11 6.18", "O 2.43 3.73 6.74", "Mg -1.21 3.73 6.74", "O 0.00 5.35 7.30", "Mg 3.64 5.35 7.30", "Mg 1.21 6.97 7.86", "O 0.00 2.43 7.86", "O -2.43 4.05 8.43", "Mg 1.21 4.05 8.43", "O 2.43 5.68 8.98", "Mg -1.21 5.68 8.98", "O 0.00 7.30 9.55", "Mg -1.21 2.76 9.55", "Mg 3.64 4.38 10.10", "O 0.00 4.38 10.11", "O 0.00 1.46 10.67", "Mg 1.21 6.00 10.67", "Mg 1.22 3.07 11.25", "O 2.43 7.61 11.25", "O 2.43 4.72 11.76", "Mg -1.22 4.73 11.77", "Mg -1.21 1.75 12.37", "O 0.00 6.30 12.37", "O -0.02 3.42 12.91", "Mg 1.18 7.97 12.93", "Mg 1.26 5.03 13.43", "O -2.40 5.04 13.46", "O 2.26 6.69 14.19", "Mg -1.39 6.69 14.21", "Mg -1.23 3.76 14.42", "O 2.38 3.78 14.43", "O -0.42 5.47 15.71", "O -0.34 2.54 15.71", "Mg 3.13 5.49 15.71", "Mg 0.85 7.11 15.71", "O -0.05 8.32 16.98", "Mg -1.23 3.76 17.00", "Mg -1.39 6.69 17.21", "O 2.26 6.69 17.23", "O -2.40 5.04 17.96", "Mg 1.26 5.03 17.99", "Mg 1.18 7.97 18.48", "O -0.02 3.42 18.51", "O 0.00 6.30 19.04", "Mg -1.21 1.75 19.05", "Mg -1.22 4.73 19.64", "O 2.43 4.72 19.66", "O -2.43 3.07 20.16", "Mg 1.22 3.07 20.17", "O -2.43 6.00 20.75", "Mg 1.21 6.01 20.75", "O 0.00 4.38 21.31", "Mg -3.64 4.38 21.31", "Mg -1.21 2.76 21.86", "O 0.00 7.30 21.87", "Mg -1.21 5.68 22.44", "O 2.43 5.68 22.44", "O -2.43 4.05 22.98", "Mg 1.21 4.05 22.99", "O 0.00 2.43 23.56", "Mg 1.21 6.97 23.56", "Mg -3.64 5.35 24.11", "O 0.00 5.35 24.11", "O 0.00 8.27 24.67", "Mg -1.21 3.72 24.68", "Mg -1.22 6.66 25.25", "O -2.43 2.12 25.26", "O -2.43 5.01 25.77", "Mg 1.22 5.00 25.78", "Mg 1.21 7.98 26.38", "O 0.00 3.43 26.38", "O 0.03 6.31 26.91", "Mg -1.18 1.76 26.94", "Mg -1.26 4.70 27.43", "O -0.03 9.23 27.47", "O -2.26 3.04 28.20", "Mg -1.03 7.58 28.22", "Mg 1.23 5.97 28.42", "O -2.38 5.95 28.44", "O 0.42 4.26 29.72", "O 0.34 7.19 29.72", "Mg -3.13 4.24 29.72", "Mg -0.85 2.62 29.72", "O -2.38 5.95 30.99", "Mg 1.23 5.97 31.01", "Mg -1.03 7.58 31.22", "O -2.26 3.04 31.24"]}, "run_times": ["search for the boundary's low forms, on the learned potential NEP89 (in LAMMPS) and the learned potential PET-MAD, 2 runs: 1,053 to 1,168 s each on 16 vCPUs (Intel Xeon).", "r²SCAN relaxation of the bulk, in our DFT code (2 atoms): 5 s on 16 vCPUs (AMD EPYC).", "r²SCAN relaxation of one form of the boundary, with single points of it and of the perfect crystal, in our DFT code, 6 runs (108 to 212 atoms): 116 to 317 s each on 16 vCPUs (Intel Xeon).", "r²SCAN single points of the bicrystal and the perfect crystal, in our DFT code, 2 runs (108 to 110 atoms): 184 to 226 s each on 16 vCPUs (Intel Xeon).", "search for the weakest cut, on the learned potential PET-MAD (108 atoms): 154 s on 16 vCPUs (AMD EPYC).", "r²SCAN relaxation and single point of the cleaved cell, in our DFT code, 2 runs (50 to 108 atoms): 55 to 429 s each on 16 vCPUs (AMD EPYC, Intel Xeon).", "HSE06 relaxation of the bulk, in our DFT code (2 atoms): 25 s on 16 vCPUs (AMD EPYC).", "HSE06 single points of the bicrystal and the perfect crystal, in our DFT code (108 atoms): 49 s on one H100.", "HSE06 single point of the cleaved cell, in our DFT code (108 atoms): 55 s on one H100.", "PBEsol relaxation of the bulk, in our DFT code (2 atoms): 5 s on 16 vCPUs (AMD EPYC).", "PBEsol single points of the bicrystal and the perfect crystal, in our DFT code (108 atoms): 96 s on 16 vCPUs (Intel Xeon).", "PBEsol single point of the cleaved cell, in our DFT code (108 atoms): 108 s on 16 vCPUs (AMD EPYC).", "r²SCAN single points of the bicrystal and the perfect crystal, in our DFT code (212 atoms): 207 s on 32 vCPUs (AMD EPYC).", "search for the perfect crystal's weakest flat cut, on the learned potential PET-MAD (50 atoms): 22 s on 8 vCPUs (AMD EPYC)."]}